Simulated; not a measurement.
{"reaction": "[Co(H₂O)₆]²⁺ + NH₃ ⇌ [Co(NH₃)(H₂O)₅]²⁺ + H₂O", "what": "Binding of NH₃, to give Co(II) with 1 × ammonia, at a net charge of +2", "ligand": {"name": "ammonia", "as_a_neutral_molecule": "NH₃", "SMILES_without_its_movable_protons,_and_with_its_donors_numbered": "[NH3:1]"}, "about": "An equilibrium in water at 25 °C and infinite dilution, of the sort that decides what wet etches, cleans and polishes dissolve and keep in solution. A complex here has one central atom, and is given in its lowest form found, with whatever number of bound waters that has. Ions and ligands are crossed to fill series, so many of these species would really precipitate, polymerise or react further, or form too slowly to be seen, and none of that is considered.", "series": ["Binding of NH₃, to give M(II) with 1 × ammonia, at a net charge of +2", "Binding of L, with a charge of 0, to give Co(II) with 1 × L, at a net charge of +2", "Binding of NH₃, to give Co(II) with n × ammonia, at a net charge of +2"], "method": {"solvent": "There are two models of the water, both inside a continuum. The fuller one gives each solute 12 explicit outer waters, beyond any that are bound to its centre. The other has no outer waters. The continuum has no hydrogen bonds, and hydrates small or highly charged ions too weakly, so without outer waters a reaction that neutralises charge is often too favourable by many powers of ten.", "structures": "The learned potential OrbMol-v2, with a cheap continuum and corrections from DFT, searched the number of bound waters, the donors, the protons' places, the shape and the conformation. The lowest forms were then relaxed in B3LYP-D4 by PySCF, in C-PCM water with SMD's radii, with def2-SVP on H to F, def2-TZVP on heavier atoms (less the main groups' f functions), and diffuse functions on N, chalcogens and halogens. They were ranked by their free energy in ωB97M-V, the main method, less 8 kJ/mol for each bound water, which is our estimate of its gain from outer waters. The lowest was given outer waters, as were any close second and any likely form with one or two more bound waters, which may last only among outer ones. The lowest of those was then taken, by that method and the potential's vibrations, or by DFT's own where those were in doubt. It's used in every method. The model with no outer waters uses the form from which that cluster was begun, which needn't be its own lowest. Except under its clusters, a species is described below as it is with no outer waters.", "outer_waters": "The learned potential searched about 250 arrangements of the outer waters on that form, and B3LYP-D4 relaxed the whole of the likeliest cluster in which the solute keeps its protons and ligands. Its vibrations are from one-sided differences of DFT's forces, less the potential's estimate of their anharmonic error. A solute X has the chemical potential of X(H₂O)₁₂, less that of (H₂O)₁₂ at a twelfth of the liquid's concentration. One minimum so stands for the liquid's many arrangements. Bound waters may come off as it relaxes, which leaves more than 12 outer ones, and those further ones are subtracted at water's own chemical potential. The solute's conformation isn't searched again among the waters, so it may keep an inner hydrogen bond that they would really open. A free ligand, or an ion with only water's ligands, usually has the mean of two or three independent searches. Any CCSD(T) value with outer waters is ωB97M-V's, plus what CCSD(T) changes in the reaction without them, in which each proton is for this counted as H₃O⁺ less H₂O. There is none if a species has another form among the waters.", "free_energies": "All methods share the terms for nuclear motion: a rigid rotor with B3LYP-D4's unscaled harmonic vibrations, from differences of its forces, with Grimme's free-rotor entropy for modes under about 100 cm⁻¹. Small imaginary wavenumbers, which waters' nearly free turns often give, count as real. The terms include the spin's multiplicity and the symmetry number, which for a complex and its clusters is that of its donors on the nearest ideal polyhedron, halved if it's chiral and its ligand isn't. A linear complex has the whole molecule's, if that is larger. Other forms, conformers and orbital degeneracy aren't counted. Solutes are at 1 mol/L, and water is the pure liquid.", "energies": "Final energies are single points by PySCF, in the def2-TZVPD basis with density fitting, in SMD's continuum of water at 25 °C, with SMD18's radii for Br and I and at least 2 Å for each metal. Elements past Kr have def2's scalar-relativistic core potentials, and there is no other relativity, no spin–orbit coupling and no counterpoise correction. The second continuum is C-PCM, with 1.2 times the van der Waals radii (1.32 Å for H, and at least 2.4 Å for metals) and no surface tensions. The values in a vacuum are on the same structures. There most ions with two or more negative charges don't bind their last electrons, which only the basis holds in. Open shells are unrestricted. Several fillings of the centre's open shell were tried where its levels lie close.", "water": "With outer waters, a water molecule's chemical potential is the step from (H₂O)₁₂ to (H₂O)₁₃, by the means of about 16 searches of each. Without them, it's that of one molecule in the continuum, at 55.34 mol/L.", "properties": "Charges, spins and Wiberg's bond orders are of ωB97M-V's orbitals in SMD, in intrinsic atomic orbitals that are built on the free atoms' Hartree–Fock orbitals. The frontier levels are that calculation's too, where the lowest empty one is often a diffuse state, and the dipole is about the centre of mass.", "tests": "Of 464 species that were searched again with twice the starts, 13 came out over 14 kJ/mol lower with outer waters, which is 2.5 powers of ten in a constant, and 13 as much higher. The largest fall was 25 kJ/mol. Of 925 searches of outer waters on ions that had several, 1 ended over 25 kJ/mol above their middle one, or the lower of two. Such a stray is left out, but wouldn't be noticed in a complex with a ligand, which nearly always has only one. In 189 reactions with no outer waters, ωB97M-V/def2-QZVPPD was 2.9 kJ/mol from the main method on average (4.2% of their free energies' mean size). In 189 reactions with no outer waters, ωB97M-V by Psi4 was 0.9 kJ/mol from the main method on average (1.3% of their free energies' mean size).", "runs": "The runs below include those on rival forms, whose warnings needn't apply to the forms that are used."}, "results": [{"model": "with 12 outer waters", "equation": "[Co(H₂O)₆]²⁺ + NH₃ ⇌ [Co(NH₃)(H₂O)₅]²⁺ + H₂O", "known_error": "Against 553 binding constants that were measured, or follow from measured constants, ωB97M-V's values with 12 outer waters were 2.5 powers of ten off on average (50% of their mean size), with a mean error of +1.8. The other methods' average misses were: PBE0-D3(BJ) 3.3, r²SCAN-D4 2.9, CCSD(T) 2.5 (on 131). Between like-charged cases that differ only in the ion or the ligand, the 2741 changes were off by 67% of their measured mean size, and 92% of the 1754 of a power of ten or more had the right sign. Within one oxidation state, the 2708 changes were off by 67% of their measured mean size, and 92% of the 1736 of a power of ten or more had the right sign. The check of ωB97M-V, whose marks were 2 powers of ten, 50% and 85%, was missed. For the 270 with a ligand that we class, like this one, as binding by one donor, the mean error was +0.3, with a standard deviation of 1.9. For the 78 with this case's charges, the mean error was +2.4, with a standard deviation of 1.8. For the 52 with this ion, the mean error was +2.8, with a standard deviation of 2.4. For the 23 with this ligand, the mean error was +1.3, with a standard deviation of 1.1.", "scatter": "Independent searches of one solute's outer waters scatter by about 6 kJ/mol, which here is a standard deviation of about 1.3 in the value.", "log₁₀ K of binding": {"ωB97M-V": 5.0, "PBE0-D3(BJ)": 5.6, "r²SCAN-D4": 5.1}, "agreement": "The 3 methods agree in sign, and span 0.6, or 12% of ωB97M-V's value. They share the structures and the model of the water, whose errors aren't in that spread."}, {"model": "with no outer waters", "equation": "[Co(H₂O)₆]²⁺ + NH₃ ⇌ [Co(NH₃)(H₂O)₅]²⁺ + H₂O", "known_error": "Against 553 binding constants that were measured, or follow from measured constants, ωB97M-V's values with no outer waters were 9.3 powers of ten off on average (185% of their mean size), with a mean error of +9.3. The other methods' average misses were: PBE0-D3(BJ) 10.0, r²SCAN-D4 10.1, LC-ωPBE-D3(BJ) 10.4, CCSD(T) 9.1 (on 188). Between like-charged cases that differ only in the ion or the ligand, the 2741 changes were off by 121% of their measured mean size, and 93% of the 1754 of a power of ten or more had the right sign. Within one oxidation state, the 2708 changes were off by 120% of their measured mean size, and 93% of the 1736 of a power of ten or more had the right sign. The check of ωB97M-V, whose marks were 2 powers of ten, 50% and 85%, was missed. For the 270 with a ligand that we class, like this one, as binding by one donor, the mean error was +6.9, with a standard deviation of 5.1. For the 78 with this case's charges, the mean error was +4.3, with a standard deviation of 3.5. For the 52 with this ion, the mean error was +7.8, with a standard deviation of 5.1. For the 23 with this ligand, the mean error was +3.0, with a standard deviation of 1.5.", "log₁₀ K of binding": {"ωB97M-V": 4.8, "PBE0-D3(BJ)": 5.5, "r²SCAN-D4": 5.1, "LC-ωPBE-D3(BJ)": 5.8}, "agreement": "The 4 methods agree in sign, and span 1.0, or 21% of ωB97M-V's value. They share the structures and the model of the water, whose errors aren't in that spread.", "in_another_continuum": {"ωB97M-V in C-PCM": 5.0}}], "free_energy's_parts_kJ_per_mol": {"ωB97M-V energy in a vacuum": -61.7, "ωB97M-V SMD solvation": 25.1, "B3LYP-D4 nuclear motion, with spin and symmetry": 9.2, "total with no outer waters": -27.5, "ωB97M-V change to the model with outer waters": -1.0, "total with 12 outer waters": -28.4}, "second_search": {"about": "The species were searched again, with twice the starts and other random numbers, and their outer waters once more. The record's other values are the first search's.", "equation": "[Co(H₂O)₆]²⁺ + NH₃ ⇌ [Co(NH₃)(H₂O)₅]²⁺ + H₂O", "ωB97M-V's log₁₀ K of binding": {"with 12 outer waters": 5.3, "with no outer waters": 4.4}, "ωB97M-V_free_energy_above_the_first_search's_form_with_no_outer_waters_kJ_per_mol": {"[Co(H₂O)₆]²⁺": -1.3, "NH₃": 0.0, "[Co(NH₃)(H₂O)₅]²⁺": 1.1}}, "species": [{"species": "[Co(H₂O)₆]²⁺", "spin": "quartet", "spins_tried": ["quartet"], "ωB97M-V_⟨S²⟩": 3.754, "coordination_number": 6, "shape": "octahedral", "bonds_to_the_centre": [{"donor": "H₂O", "B3LYP-D4_lengths_Å": [2.112, 2.113, 2.113, 2.126, 2.126, 2.126], "ωB97M-V_bond_orders": [0.16, 0.16, 0.16, 0.16, 0.16, 0.16]}], "ωB97M-V_charges_e": {"Co": 1.44, "H₂O, on average": 0.09}, "ωB97M-V_spin_on_the_centre": 2.8, "most_positive_proton": {"on": "O", "ωB97M-V_charge_e": 0.436, "B3LYP-D4_bond_length_Å": 0.971}, "ωB97M-V_levels_eV": {"highest filled": -10.672, "lowest empty": 0.311}, "ωB97M-V_dipole_D": 8.37, "ωB97M-V_SMD_solvation_energy_kJ_per_mol": -928.8, "B3LYP-D4_zero_point_energy_kJ_per_mol": 384.8, "B3LYP-D4_symmetric_stretch_of_the_bonds_to_the_centre_cm⁻¹": 346, "symmetry_number": 24, "searched": {"relaxations by the learned potential": 396, "constitutions ranked by DFT": 13, "forms that DFT began to relax": 12}, "other_forms": [{"form": "[Co(H₂O)₅]²⁺", "spin": "quartet", "shape": "trigonal bipyramidal", "donors": {"H₂O": 5}, "free_energy_above_it_with_no_outer_waters_kJ_per_mol": {"ωB97M-V": 27.5, "PBE0-D3(BJ)": 23.6, "r²SCAN-D4": 29.8, "LC-ωPBE-D3(BJ)": 21.7}}], "its_clusters_with_outer_waters": [{"hydrogen_bonds_given_to_the_outer_waters": 12, "hydrogen_bonds_taken_from_them": 6, "ωB97M-V_charge_on_them_e": 0.52, "B3LYP-D4_bonds_to_the_centre_Å": {"H₂O": [2.138, 2.142, 2.143, 2.153, 2.156, 2.156]}, "ωB97M-V_chemical_potential_less_that_with_no_outer_waters_kJ_per_mol": -12.3}, {"hydrogen_bonds_given_to_the_outer_waters": 12, "hydrogen_bonds_taken_from_them": 3, "ωB97M-V_charge_on_them_e": 0.63, "B3LYP-D4_bonds_to_the_centre_Å": {"H₂O": [2.072, 2.134, 2.137, 2.148, 2.15, 2.172]}, "ωB97M-V_chemical_potential_less_that_with_no_outer_waters_kJ_per_mol": -23.4}, {"hydrogen_bonds_given_to_the_outer_waters": 12, "hydrogen_bonds_taken_from_them": 4, "ωB97M-V_charge_on_them_e": 0.59, "B3LYP-D4_bonds_to_the_centre_Å": {"H₂O": [2.073, 2.13, 2.151, 2.156, 2.162, 2.167]}, "ωB97M-V_chemical_potential_less_that_with_no_outer_waters_kJ_per_mol": -14.9}]}, {"species": "NH₃", "spin": "singlet", "most_positive_proton": {"on": "N", "ωB97M-V_charge_e": 0.304, "B3LYP-D4_bond_length_Å": 1.023}, "ωB97M-V_most_negative_donor's_charge_e": -0.91, "ωB97M-V_levels_eV": {"highest filled": -10.225, "lowest empty": 1.528}, "ωB97M-V_dipole_D": 2.06, "ωB97M-V_SMD_solvation_energy_kJ_per_mol": -13.8, "B3LYP-D4_zero_point_energy_kJ_per_mol": 88.7, "symmetry_number": 3, "searched": {"relaxations by the learned potential": 88, "constitutions ranked by DFT": 1, "forms that DFT began to relax": 1}, "its_clusters_with_outer_waters": [{"hydrogen_bonds_given_to_the_outer_waters": 0, "hydrogen_bonds_taken_from_them": 1, "ωB97M-V_charge_on_them_e": -0.11, "ωB97M-V_chemical_potential_less_that_with_no_outer_waters_kJ_per_mol": 13.4}, {"hydrogen_bonds_given_to_the_outer_waters": 0, "hydrogen_bonds_taken_from_them": 1, "ωB97M-V_charge_on_them_e": -0.12, "ωB97M-V_chemical_potential_less_that_with_no_outer_waters_kJ_per_mol": 7.4}, {"hydrogen_bonds_given_to_the_outer_waters": 1, "hydrogen_bonds_taken_from_them": 1, "ωB97M-V_charge_on_them_e": -0.1, "ωB97M-V_chemical_potential_less_that_with_no_outer_waters_kJ_per_mol": 12.0}]}, {"species": "[Co(NH₃)(H₂O)₅]²⁺", "spin": "quartet", "spins_tried": ["quartet"], "ωB97M-V_⟨S²⟩": 3.755, "coordination_number": 6, "shape": "octahedral", "opposite_each_other": ["H₂O and H₂O", "H₂O and H₂O", "H₂O and NH₃"], "bonds_to_the_centre": [{"donor": "NH₃", "B3LYP-D4_lengths_Å": [2.113], "ωB97M-V_bond_orders": [0.23]}, {"donor": "H₂O", "B3LYP-D4_lengths_Å": [2.131, 2.138, 2.141, 2.144, 2.149], "ωB97M-V_bond_orders": [0.16, 0.15, 0.15, 0.15, 0.15]}], "ωB97M-V_charges_e": {"Co": 1.42, "NH₃": 0.14, "H₂O, on average": 0.09}, "ωB97M-V_spin_on_the_centre": 2.8, "most_positive_proton": {"on": "O", "ωB97M-V_charge_e": 0.435, "B3LYP-D4_bond_length_Å": 0.971}, "ωB97M-V_levels_eV": {"highest filled": -10.351, "lowest empty": 0.38}, "ωB97M-V_dipole_D": 1.91, "ωB97M-V_SMD_solvation_energy_kJ_per_mol": -886.7, "B3LYP-D4_zero_point_energy_kJ_per_mol": 420.8, "symmetry_number": 4, "searched": {"relaxations by the learned potential": 396, "constitutions ranked by DFT": 15, "forms that DFT began to relax": 12}, "other_forms": [{"form": "[Co(NH₃)(H₂O)₄]²⁺", "spin": "quartet", "shape": "trigonal bipyramidal", "donors": {"NH₃": 1, "H₂O": 4}, "free_energy_above_it_with_no_outer_waters_kJ_per_mol": {"ωB97M-V": 18.9, "PBE0-D3(BJ)": 14.8, "r²SCAN-D4": 19.8, "LC-ωPBE-D3(BJ)": 13.1}}], "B3LYP-D4_harmonic_wavenumbers_cm⁻¹": "36i 46 78 84 105 114 128 131 139 145 152 158 160 164 178 239 244 307 312 332 373 382 390 391 407 425 522 537 560 580 583 588 594 1208 1580 1583 1584 1586 1588 1588 1589 3450 3558 3561 3749 3751 3752 3752 3754 3825 3826 3827 3828 3829", "B3LYP-D4_atoms_Å": "Co 0.000 0.000 0.000; N 0.683 -1.709 -1.037; H -0.058 -2.156 -1.584; H 1.429 -1.477 -1.698; H 1.060 -2.428 -0.414; O -1.856 -0.106 -1.079; O -0.770 1.699 1.051; O -0.793 -1.210 1.582; O 0.749 1.327 -1.490; O 1.769 0.249 1.175; H -2.497 0.587 -0.852; H -2.343 -0.942 -0.998; H -0.911 2.496 0.514; H -0.236 1.990 1.808; H -0.332 -1.142 2.434; H -0.891 -2.161 1.415; H 0.751 2.270 -1.258; H 0.316 1.273 -2.358; H 2.355 -0.523 1.233; H 2.341 0.989 0.917", "its_clusters_with_outer_waters": [{"hydrogen_bonds_given_to_the_outer_waters": 11, "hydrogen_bonds_taken_from_them": 4, "ωB97M-V_charge_on_them_e": 0.44, "B3LYP-D4_bonds_to_the_centre_Å": {"NH₃": [2.127], "H₂O": [2.125, 2.136, 2.143, 2.175, 2.2]}, "ωB97M-V_chemical_potential_less_that_with_no_outer_waters_kJ_per_mol": -15.9}], "the_first_cluster's_B3LYP-D4_atoms_Å": "Co 0.000 0.000 0.000; N 0.115 -1.964 -0.807; H -0.373 -2.645 -0.220; H -0.304 -2.028 -1.738; H 1.082 -2.290 -0.894; O -2.122 -0.058 -0.578; O -0.208 1.997 0.837; O -0.656 -0.668 1.907; O 0.494 0.873 -1.894; O 2.043 0.014 0.622; H -2.567 0.738 -0.201; H -2.526 -0.817 -0.093; H 0.162 2.670 0.219; H 0.275 2.116 1.695; H 0.028 -0.875 2.575; H -1.341 -1.367 1.893; H 0.637 1.847 -1.821; H -0.246 0.722 -2.538; H 2.571 -0.687 0.157; H 2.502 0.877 0.423; O 1.188 2.264 3.173; H 1.382 1.322 3.402; H 0.689 2.624 3.923; O 4.995 1.461 -1.868; H 4.284 0.947 -2.321; H 5.278 2.126 -2.514; O 2.909 -0.070 -2.857; H 2.022 0.267 -2.580; H 2.829 -0.297 -3.796; O -3.024 -1.886 1.263; H -3.591 -1.230 1.744; H -3.533 -2.709 1.213; O 1.086 3.390 -1.104; H 1.128 4.290 -1.458; H 1.982 3.166 -0.737; O 1.712 -0.410 3.277; H 2.402 -0.876 3.772; H 2.028 -0.342 2.341; O -2.934 2.089 0.909; H -1.959 2.228 0.991; H -3.310 2.932 0.614; O 3.320 -1.869 -0.845; H 3.281 -1.323 -1.667; H 4.262 -2.014 -0.672; O 3.604 3.452 2.500; H 4.300 3.104 3.078; H 2.766 3.053 2.836; O -1.695 0.123 -3.283; H -2.072 0.008 -2.381; H -2.254 0.786 -3.715; O 3.247 2.341 0.035; H 4.011 2.135 -0.556; H 3.573 2.755 0.870; O -4.319 0.214 2.413; H -4.130 0.328 3.357; H -3.831 0.942 1.962"}], "run_times": ["a search by a learned potential (OrbMol-v2, with a cheap continuum), with single points by B3LYP-D4 in C-PCM water in PySCF, 7 runs (3 to 23 atoms): 18 to 286 s each on 8 vCPUs (AMD EPYC, Intel Xeon).", "relaxation of the likeliest forms by B3LYP-D4 in C-PCM water, in PySCF, 10 runs (16 to 23 atoms): 169 to 1,859 s each on 8 vCPUs (AMD EPYC, Intel Xeon).", "a search by a learned potential (OrbMol-v2, with a cheap continuum), with single points and forces by B3LYP-D4 in C-PCM water in PySCF, 2 runs (22 to 23 atoms): 264 to 322 s each on 8 vCPUs (AMD EPYC).", "relaxation of the likeliest forms by B3LYP-D4 in C-PCM water, in PySCF, 3 runs (3 to 4 atoms): 17 to 25 s each on 4 vCPUs (AMD EPYC).", "vibrations by B3LYP-D4 in C-PCM water, in PySCF, 3 runs (3 to 4 atoms): 5 to 12 s each on 4 vCPUs (AMD EPYC).", "def2-TZVPD single points in PySCF, in four functionals in SMD water, and in ωB97M-V also in C-PCM and a vacuum, 19 runs (3 to 20 atoms): 11 to 535 s each on 4 vCPUs (AMD EPYC, Intel Xeon).", "vibrations by B3LYP-D4 in C-PCM water, in PySCF, 8 runs (16 to 20 atoms): 204 to 443 s each on 16 vCPUs (AMD EPYC, Intel Xeon).", "a search of outer waters by a learned potential (OrbMol-v2, with a cheap continuum), 10 runs (40 to 56 atoms): 514 to 1,446 s each on 32 vCPUs (AMD EPYC, Intel Xeon).", "relaxation with outer waters by B3LYP-D4 in C-PCM water, in PySCF, 10 runs (40 to 56 atoms): 252 to 4,343 s each on 16 vCPUs (AMD EPYC, Intel Xeon).", "vibrations with outer waters by B3LYP-D4 in C-PCM water, in PySCF, 22 runs (40 to 56 atoms): 763 to 2,754 s each on 32 vCPUs (AMD EPYC, Intel Xeon).", "def2-TZVPD single points in PySCF, in three functionals in SMD water, 6 runs (55 to 56 atoms): 1,372 to 2,292 s each on 16 vCPUs (AMD EPYC, Intel Xeon).", "def2-TZVPD single points in PySCF, in three functionals in SMD water, 4 runs (40 atoms): 647 to 699 s each on 8 vCPUs (AMD EPYC).", "a search by a learned potential (OrbMol-v2, with a cheap continuum), with single points by B3LYP-D4 in C-PCM water in PySCF, 4 runs (22 to 23 atoms): 167 to 271 s each on 16 vCPUs (AMD EPYC, Intel Xeon).", "a search by a learned potential (OrbMol-v2, with a cheap continuum), with single points and forces by B3LYP-D4 in C-PCM water in PySCF, 2 runs (22 to 23 atoms): 211 to 305 s each on 16 vCPUs (AMD EPYC, Intel Xeon)."]}